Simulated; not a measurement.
{"formula": "MgAlO(AsO4)", "space_group": "C2/c", "property": "phonon spectrum", "method": {"name": "harmonic phonons by finite displacements in r²SCAN", "program": "Our DFT code for the forces and phonopy 4.13 for the interpolation, with our own scripts for the force constants and sums", "known_error": "In our tests of r²SCAN, 11 of 136 crystals with a measured structure had an imaginary mode, and in 7 crystals whose lowest mode was at 20i to 73i cm⁻¹, VASP's lay within 9 cm⁻¹ of it."}, "notes": ["The force constants are from frozen waves at 6 distinct wavevectors, on a superlattice that is at least 10 Å across.", "The LO–TO splitting is from Born charges and ε∞ found by perturbation theory in our DFT code with r²SCAN.", "The optical frequencies at Γ are without the shift of the longitudinal modes.", "The zone's boundary is listed only where a wave doubles the cell.", "The dispersion's lines are in the reciprocal axes of the conventional cell, and run from Γ up to the wave that doubles the primitive cell. A point with * is interpolated, which is least sure for the lowest branches, and can make a real mode imaginary. At ζ = 0 the longitudinal modes have their shift for that direction.", "A negative frequency is an imaginary one.", "Wavevectors q are in the reciprocal axes of the conventional cell. After ≡ comes the shortest equivalent one.", "The remaining notes are on the crystal's structure and ground state.", "The gap in r²SCAN is typically 20 to 30% too narrow, by our tests."], "caution": "Some of these results are doubtful; see the notes after them.", "structure": {"cell": {"a": 7.261, "b": 8.125, "c": 6.844, "beta": 117.35}, "sites": [["Mg", "4e", 0, 0.298, 0.25], ["Al", "4a", 0, 0, 0], ["As", "4e", 0, 0.6388, 0.25], ["O", "4e", 0, 0.0611, 0.25], ["O", "8f", 0.0101, 0.2426, 0.5528], ["O", "8f", 0.1939, 0.4988, 0.3536]], "relaxed_in": "r²SCAN", "starting_structure": "a calculated one from the Alexandria database"}, "values": {"has_imaginary_modes": true, "most_imaginary_frequency_cm-1": -51, "most_imaginary_at": "Γ", "highest_frequency_cm-1": 959, "optical_frequencies_at_gamma_cm-1": [-51, 138, 141, 161, 161, 179, 217, 231, 232, 257, 288, 293, 296, 313, 316, 318, 331, 332, 339, 358, 371, 374, 382, 412, 431, 443, 452, 468, 473, 479, 558, 560, 607, 621, 664, 710, 802, 816, 822, 836, 858, 878, 878, 893, 914], "highest_longitudinal_frequency_at_gamma_cm-1": 959, "frequencies_at_zone_boundary_cm-1": {"q = (0, 0, 1/2)": [66, 66, 111, 111, 129, 129, 159, 159, 205, 205, 229, 229, 276, 276, 294, 294, 304, 304, 321, 321, 349, 349, 361, 361, 394, 394, 435, 435, 463, 463, 490, 490, 518, 518, 565, 565, 618, 618, 799, 799, 814, 814, 861, 861, 880, 880, 940, 940], "q = (1/2, 1/2, 0)": [74, 85, 103, 115, 155, 157, 177, 188, 192, 202, 210, 233, 256, 257, 261, 276, 288, 288, 308, 341, 342, 352, 367, 379, 380, 412, 415, 424, 448, 472, 479, 482, 502, 562, 578, 620, 622, 695, 725, 815, 820, 824, 856, 857, 880, 887, 897, 933], "q = (1/2, 1/2, 1/2)": [96, 98, 129, 140, 143, 147, 167, 178, 190, 216, 218, 246, 252, 259, 277, 278, 292, 298, 315, 326, 346, 346, 348, 365, 383, 401, 436, 449, 460, 466, 485, 496, 509, 513, 569, 583, 613, 646, 784, 796, 825, 830, 850, 857, 871, 883, 915, 957], "q = (1, 0, 0) ≡ (0, 1, 0)": [113, 131, 133, 139, 152, 162, 173, 179, 191, 198, 211, 222, 226, 249, 276, 281, 293, 303, 316, 321, 341, 353, 374, 375, 375, 388, 419, 429, 445, 447, 466, 477, 488, 557, 592, 606, 650, 680, 711, 805, 816, 832, 858, 858, 894, 902, 912, 915], "q = (1, 0, 1/2)": [150, 150, 160, 160, 167, 167, 173, 173, 187, 187, 227, 227, 245, 245, 269, 269, 285, 285, 333, 333, 339, 339, 364, 364, 384, 384, 429, 429, 451, 451, 487, 487, 526, 526, 585, 585, 625, 625, 786, 786, 820, 820, 862, 862, 878, 878, 936, 936]}, "dispersion_cm-1": {"(ζ, 0, 0)": {"ζ = 0": [-51, 0, 0, 0, 138, 149, 161, 161, 179, 217, 232, 232, 261, 289, 293, 296, 313, 316, 327, 332, 337, 339, 370, 374, 382, 412, 431, 443, 452, 466, 473, 479, 545, 558, 560, 607, 621, 664, 710, 802, 818, 836, 858, 878, 878, 889, 902, 914], "ζ = 1/2*": [85, 87, 105, 122, 128, 142, 157, 168, 184, 218, 231, 236, 243, 254, 273, 283, 286, 303, 314, 347, 349, 365, 375, 376, 391, 411, 411, 430, 442, 451, 457, 486, 504, 573, 575, 606, 641, 671, 727, 814, 819, 836, 854, 860, 869, 892, 908, 924], "ζ = 1": [113, 131, 133, 139, 152, 162, 173, 179, 191, 198, 211, 222, 226, 249, 276, 281, 293, 303, 316, 321, 341, 353, 374, 375, 375, 388, 419, 429, 445, 447, 466, 477, 488, 557, 592, 606, 650, 680, 711, 805, 816, 832, 858, 858, 894, 902, 912, 915]}, "(0, ζ, 0)": {"ζ = 0": [-51, 0, 0, 0, 138, 141, 161, 162, 179, 217, 231, 232, 257, 288, 293, 298, 313, 316, 318, 331, 339, 358, 366, 371, 374, 382, 431, 432, 443, 452, 468, 473, 512, 558, 565, 621, 638, 710, 740, 802, 816, 822, 836, 869, 878, 893, 914, 929], "ζ = 1/2*": [73, 87, 92, 146, 156, 158, 165, 171, 191, 192, 214, 239, 246, 250, 275, 276, 290, 318, 324, 325, 335, 342, 365, 379, 379, 389, 415, 424, 439, 469, 477, 495, 496, 556, 570, 610, 638, 711, 717, 801, 817, 827, 849, 865, 884, 895, 912, 926], "ζ = 1": [113, 131, 133, 139, 152, 162, 173, 179, 191, 198, 211, 222, 226, 249, 276, 281, 293, 303, 316, 321, 341, 353, 374, 375, 375, 388, 419, 429, 445, 447, 466, 477, 488, 557, 592, 606, 650, 680, 711, 805, 816, 832, 858, 858, 894, 902, 912, 915]}, "(0, 0, ζ)": {"ζ = 0": [-51, 0, 0, 0, 138, 144, 161, 161, 179, 217, 232, 233, 259, 293, 296, 296, 313, 316, 325, 331, 332, 339, 359, 374, 382, 412, 428, 431, 452, 465, 473, 479, 490, 558, 560, 607, 621, 664, 710, 802, 818, 836, 858, 878, 878, 890, 914, 948], "ζ = 1/4*": [-25, 56, 62, 113, 126, 142, 148, 154, 196, 208, 225, 239, 271, 288, 288, 295, 308, 313, 326, 329, 337, 337, 353, 379, 395, 399, 427, 443, 443, 469, 472, 487, 490, 561, 563, 598, 621, 622, 748, 804, 815, 833, 859, 871, 878, 884, 925, 946], "ζ = 1/2": [66, 66, 111, 111, 129, 129, 159, 159, 205, 205, 229, 229, 276, 276, 294, 294, 304, 304, 321, 321, 349, 349, 361, 361, 394, 394, 435, 435, 463, 463, 490, 490, 518, 518, 565, 565, 618, 618, 799, 799, 814, 814, 861, 861, 880, 880, 940, 940]}}, "density_of_states": {"bin_width_cm-1": 50, "percent_of_modes": [0, 3, 7, 9, 7, 10, 8, 9, 6, 8, 2, 5, 4, 1, 1, 1, 6, 8, 4, 0], "percent_imaginary": 0.1}, "mean_frequency_cm-1": null, "zero_point_energy_meV_per_atom": null, "vibrational_entropy_J_per_K_mol_atoms": null, "isochoric_heat_capacity_J_per_K_mol_atoms": null}, "ground_state": {"method": "r²SCAN", "program": "our DFT code", "energy_above_hull_meV_per_atom": 54, "magnetic_order": "none"}, "notes_on_the_results": {"notes": ["There are imaginary modes at 1 of the 6 wavevectors that were calculated. The lowest calculated mode is 51i cm⁻¹ at Γ. It has 58% of its kinetic energy on O, 25% on As and 17% on Mg. O moves furthest. So the crystal would distort at 0 K, unless zero-point motion prevents it. Heat can make such a structure stable, which harmonic phonons can't show.", "The sums over the modes don't count as values, since they need every mode to be real. With every imaginary mode taken as a real one of the same size, the sums over the zone give a mean frequency of 442 cm⁻¹, a zero-point energy of 82.2 meV per atom, and at 298 K an entropy of 15.7 and a heat capacity of 17.1 J/(K·mol of atoms)."]}, "run_times": {"this_property": ["Our DFT code, r²SCAN single point (16 atoms, 128 k-points): 16 s on 4 vCPUs (Intel Xeon).", "Our DFT code, r²SCAN single point, 120 runs: from 8 s (16 atoms, 128 k-points) to 27 s (32 atoms, 64 k-points) on 16 vCPUs, summing to 30 min.", "Our DFT code, r²SCAN DFPT permittivity and Born charges with their ground state (16 atoms, 63 k-points, further k-points of its own for the field's response): 10 s on 16 vCPUs (AMD EPYC).", "phonopy, phonon spectrum and thermal properties from given force constants (16 atoms): 5 s on 4 vCPUs (AMD EPYC).", "phonopy, phonon density of states from given force constants (16 atoms): 3 s on 4 vCPUs (AMD EPYC).", "phonopy, phonon dispersion from given force constants (16 atoms): 2 s on 4 vCPUs (AMD EPYC).", "Together these used 8.1 vCPU-hours."]}}